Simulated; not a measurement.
{"formula": "NiPdF5", "space_group": "P-1", "property": "Bader charges", "method": {"name": "r²SCAN+U (U = 2.4 eV on Ni), with Bader's analysis of the density", "program": "our DFT code", "known_error": "In our tests on over 100 crystals, our DFT code's and VASP's mean charges of an element differed by 0.01 e in the median, and by about 0.3 e at most, in perchlorates, where our DFT code's match a calculation with all the electrons."}, "notes": ["Sites are numbered by element in the order of the structure's list, and are given only where an element's atoms differ by 0.05 e or more.", "A Bader charge is not an oxidation state: in a salt it's usually smaller, and in an alloy it also counts how the atoms share the space.", "Our own script averages the atoms' charges, and gives any maximum of the density on a bond between two like atoms of a non-metal or metalloid to those atoms.", "The remaining notes are on the crystal's structure and ground state.", "r²SCAN+U can choose the wrong magnetic order, or give one to a crystal that really has none."], "caution": "The crystal's structure or ground state is in some doubt; see the notes after the results.", "structure": {"cell": {"a": 5.023, "b": 5.324, "c": 7.666, "alpha": 71.38, "beta": 74.77, "gamma": 80.6}, "sites": [["Ni", "2i", 0.0342, 0.389, 0.2162], ["Pd", "1a", 0, 0, 0], ["Pd", "1h", 0.5, 0.5, 0.5], ["F", "2i", 0.2019, 0.6561, 0.9607], ["F", "2i", 0.2047, 0.2811, 0.7443], ["F", "2i", 0.2153, 0.7848, 0.5456], ["F", "2i", 0.2329, 0.0699, 0.1415], ["F", "2i", 0.3293, 0.4365, 0.319]], "relaxed_in": "r²SCAN+U (U = 2.4 eV on Ni)", "starting_structure": "a calculated one from the Alexandria database"}, "values": {"mean_charges_e": {"Ni": 1.51, "Pd": 1.62, "F": -0.63}, "charges_of_unlike_sites_e": {"Pd1": 1.59, "Pd2": 1.64, "F1": -0.64, "F2": -0.65, "F3": -0.6, "F4": -0.59, "F5": -0.64}, "mean_basin_volumes_Å3": {"Ni": 8.9, "Pd": 12.7, "F": 14.2}}, "ground_state": {"method": "r²SCAN+U", "program": "our DFT code", "energy_above_hull_meV_per_atom": 83, "magnetic_order": "ferrimagnetic"}, "notes_on_the_results": {"notes": ["The remaining notes are on the crystal's structure and ground state.", "The crystal's relaxation moved far from the starting structure.", "The crystal's relaxation began in space group C2/c with 14 atoms in the primitive cell, and didn't keep that symmetry.", "The crystal has moments on Pd, which has no U, and in our tests on such compounds the gap in r²SCAN+U was typically a third of HSE06's."]}, "run_times": {"this_property": ["Our DFT code, r²SCAN+U single point with Bader charges (14 atoms, 240 k-points, spin-polarised): 58 s on 16 vCPUs (AMD EPYC)."]}}